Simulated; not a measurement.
{"formula": "ZrW2O8", "space_group": "P2_13", "property": "the gap and the moments in a hybrid functional", "method": {"name": "a hybrid functional, starting from the crystal as relaxed in r²SCAN", "program": "dft", "settings": {"hybrid": "PBE0"}, "run_in": "PBE0", "as_run": ["The DFT code calculated the crystal as relaxed in r²SCAN, with no atom moved, in PBE0, which has 25% exact exchange at every range, with the rest of exchange and correlation from PBE."], "in_general": "Bands and any moments are made self-consistent in the hybrid from the ground state's magnetic order, with atoms held and without spin–orbit coupling. The less a crystal screens, the more exact exchange it needs. In our tests against 125 nonmagnetic solids' measured gaps, HSE06 was mostly nearer where PBE0 gave under 5 eV, which averaged 0.5 too wide. PBE0 was nearer above. Beyond 6.5 eV both fell short. The DFT code gives the levels and the moments, and our own scripts find the band edges among them."}, "notes": ["The DFT code calculated the crystal as relaxed in r²SCAN, with no atom moved, in PBE0, which has 25% exact exchange at every range, with the rest of exchange and correlation from PBE."], "values": {"band_gap_by_PBE0_in_eV": 5.96}, "structure": {"cell": {"a": 9.21}, "sites": [["Zr", "4a", 0.2516, 0.2516, 0.2516], ["W", "4a", 0.5914, 0.5914, 0.5914], ["W", "4a", 0.8497, 0.8497, 0.8497], ["O", "4a", 0.484, 0.484, 0.484], ["O", "4a", 0.7409, 0.7409, 0.7409], ["O", "12b", 0.036, 0.8064, 0.8166], ["O", "12b", 0.0442, 0.3036, 0.188]], "relaxed_in": "r²SCAN", "starting_structure": "a measured one from the Crystallography Open Database"}, "notes_on_the_results": {"notes": ["Band gap (PBE0): 5.96 eV, indirect, from R to a point near k = (0.43, 0, 0). The least direct gap is 6.04 eV, at a point near k = (0.43, 0, 0). r²SCAN's own gap is 4.16 eV, and its least direct gap is 4.24 eV. Here k is in the reciprocal axes of the conventional cell."]}, "run_times": {"this_calculation": ["PBE0 single point with band energies (44 atoms, 2×2×2 k-mesh, bands at 1 k-point): 39 s on 16 vCPUs (AMD EPYC)."]}}